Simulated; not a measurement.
{"formula": "AgCo2Se4", "space_group": "Fd-3m", "property": "magnetic ground state among collinear orders", "method": {"name": "r²SCAN", "program": "dft", "known_error": "On metals of V to Ni other than oxides and halides in our tests, it told rightly whether a magnet has a net moment or is an antiferromagnet in 82 of 96, made strong magnets' net moments 14% too large on average, and gave moments to 13 of 22 that have no magnetic order. Its competing phases and elements may have used any of our builds. Put on one zero, their energies agreed within 0.13 meV per atom in nine of ten, but about one magnetic run in fifty ended in another state."}, "values": {"magnetic_order": "none", "kind_of_order_is_decided_in_this_method": true, "net_moment_μB_per_formula_unit": 0.0}, "structure": {"origin_choice": 2, "cell": {"a": 10.229}, "sites": [["Ag", "8a", 0.125, 0.125, 0.125], ["Co", "16d", 0.5, 0.5, 0.5], ["Se", "32e", 0.2678, 0.2678, 0.2678]], "relaxed_in": "r²SCAN", "starting_structure": "a calculated one, made by putting other elements into a structure from the Materials Project or the Crystallography Open Database and relaxing it with the learned potential PET-OMat"}, "ground_state": {"method": "r²SCAN", "program": "dft", "energy_above_hull_meV_per_atom": 5}, "notes_on_the_results": {"notes": ["No lower state came from starting with parallel or opposed spins."]}}